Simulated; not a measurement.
{"formula": "Sc8FeBi2", "space_group": "Immm", "property": "relaxed structure and formation energy", "method": {"name": "r²SCAN", "program": "dft", "known_error": "On magnetic metals in our tests, it missed measured formation enthalpies by 0.08 eV per atom and volumes by 2% on average. Its competing phases and elements may have used any of our builds. Put on one zero, their energies agreed within 0.13 meV per atom in nine of ten, but about one magnetic run in fifty ended in another state."}, "notes": ["A learned potential took the relaxation's first steps, and DFT finished it. No distortion of lower symmetry was looked for, except any that an order of spins or orbitals brings, so the crystal may be unstable against one.", "The values with spin–orbit coupling rest on a further run, with no atom moved and the spins started along c. All the others leave it out. In our tests on four compounds of Pb, formation energies lay 0.12 eV per atom below measured enthalpies on average without the coupling, and 0.03 below with it.", "The hull is built from a list of measured and predicted phases of these elements, in the same method. Most of those were relaxed by a learned potential and then loosely by DFT, which in a few left the potential's cell as it was.", "In our tests the cohesive energies of 22 transition metals missed by 0.4 eV per atom on average, and a compound carries its elements' errors in proportion.", "Without spin–orbit coupling, which lowers free atoms of Tl, Pb, Bi and Po, the cohesive energy is too high.", "The states at the Fermi level are averaged over about 0.1 eV.", "A label such as Sc1 counts that element's sites, in the structure's order.", "Our list of phases has no other structure of this formula, so none was compared.", "r²SCAN puts the magnetic metals Cr, Fe and Co too low in energy beside many of their compounds, so one that has been made can seem unstable, most of all where that element is among its competing phases. In our tests, the formation energies of CoSb, Co₂P, Zr₂Co, HfCo₂, FeGe, FeSi and Cr₃Si lay about 0.1 to 0.2 eV per atom above measured ones, but those of Pt's alloys with Cr or Fe (CrPt₃, FePt, FePt₃ and Fe₃Pt) lay about as far below."], "caution": "Some of these results are doubtful; see the notes after them.", "structure": {"cell": {"a": 5.131, "b": 6.548, "c": 14.68}, "sites": [["Sc", "4g", 0, 0.2401, 0], ["Sc", "4i", 0, 0, 0.1857], ["Sc", "8l", 0, 0.237, 0.3831], ["Fe", "2b", 0, 0.5, 0.5], ["Bi", "4j", 0.5, 0, 0.3126]], "relaxed_in": "r²SCAN", "before_relaxation": {"source": "a calculated one from the Alexandria database", "space_group": "Immm", "cell": {"a": 5.114, "b": 6.598, "c": 14.735}, "sites": [["Sc", "4g", 0, 0.2394, 0], ["Sc", "4i", 0, 0, 0.1833], ["Sc", "8l", 0, 0.2382, 0.3827], ["Fe", "2b", 0, 0.5, 0.5], ["Bi", "4j", 0.5, 0, 0.3125]]}}, "values": {"formation_energy_eV_per_atom": -0.238, "energy_above_hull_meV_per_atom": 144, "cohesive_energy_eV_per_atom": 4.01, "band_gap_eV": 0.0, "states_at_fermi_level_per_eV_per_atom": 0.74, "unenhanced_sommerfeld_coefficient_mJ_per_K2_per_mol_of_atoms": 1.76, "density_g_per_cm3": 5.61, "volume_Å3_per_atom": 22.42, "magnetic_order": "antiferromagnetic", "kind_of_order_is_decided_in_this_method": false, "net_moment_μB_per_formula_unit": 0.0, "formation_energy_with_spin_orbit_eV_per_atom": -0.215, "band_gap_with_spin_orbit_eV": 0.0, "states_at_fermi_level_with_spin_orbit_per_eV_per_atom": 0.74, "dimensions_of_bonding": 3, "is_polar": false, "nearest_neighbours_Å": {"Sc–Fe": 2.43, "Sc–Sc": 3.09, "Sc–Bi": 3.17}, "neighbours": {"Sc1": "2 Fe at 3.01 Å, 8 Sc at 3.09 to 3.40 Å and 2 Bi at 3.23 Å", "Sc2": "8 Sc (2 at 3.15, 4 at 3.25 and 2 at 3.29 Å) and 4 Bi (2 at 3.17 and 2 at 3.27 Å)", "Sc3": "1 Fe at 2.43 Å, 8 Sc at 3.09 to 3.45 Å and 3 Bi (2 at 3.17 and 1 at 3.35 Å) [distorted anticuboctahedron]", "Fe": "8 Sc (4 at 2.43 and 4 at 3.01 Å)", "Bi": "12 Sc at 3.17 to 3.35 Å [anticuboctahedron]"}, "lowest_mixture_of_other_formulas": [{"formula": "Sc2Bi", "space_group": "P4/nmm", "share_of_atoms": 0.545, "formation_energy_eV_per_atom": -0.66, "structure_is_by_analogy": true}, {"formula": "Sc", "share_of_atoms": 0.318}, {"formula": "ScFe2", "space_group": "Fd-3m", "share_of_atoms": 0.136, "formation_energy_eV_per_atom": -0.164, "structure_is_from": "the Materials Project"}], "energy_above_that_mixture_meV_per_atom": 144}, "notes_on_the_results": {"notes": ["The formation energy is relative to hcp Sc (ferromagnetic in r²SCAN, unlike the real metal; the moments lower that metal by about 40 meV per Sc atom), ferromagnetic bcc Fe and rhombohedral Bi.", "The magnetic order is undecided, since the lowest states are too close to rank with confidence. DFT often gives a metal weak moments that the real one lacks, so this one's may not be real."]}, "run_times": {"relaxation_and_ground_state": ["The learned potential PET-OMat, first guess at the structure, which DFT may not use (11 atoms): 13 s on 4 vCPUs (AMD EPYC).", "r²SCAN single point, 2 runs (11 atoms): 14 s (200 k-points, light settings) and 45 s (48 k-points, spin-polarised) on 4 vCPUs (Intel Xeon).", "r²SCAN single point, 19 runs (spin-polarised): from 14 s (11 atoms, 160 k-points, light settings) to 2.2 min (22 atoms, 240 k-points) on 16 vCPUs, summing to 13 min.", "r²SCAN relaxation, 3 runs (spin-polarised): from 26 s (11 atoms, 144 k-points, 7 steps) to 87 s (22 atoms, 100 k-points, 5 steps) on 16 vCPUs (AMD EPYC), summing to 2.4 min.", "r²SCAN single point with band energies (22 atoms, 240 k-points, bands at 154 k-points, spin-polarised): 3.0 min on 16 vCPUs (AMD EPYC).", "r²SCAN single point with density of states (22 atoms, 36 k-points, 288-point k-mesh for the density of states, spin-polarised): 39 s on 16 vCPUs (AMD EPYC).", "r²SCAN+SOC single point with density of states (22 atoms, 36 k-points, 288-point k-mesh for the density of states): 2.6 min on 16 vCPUs (AMD EPYC).", "Together these used 5.8 vCPU-hours."]}}